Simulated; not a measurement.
{"material": "amorphous SiO₂/largely crystalline HfO₂ with an oxide layer of 50% Na and 50% Nb", "family": "dipole layers between amorphous silica and largely crystalline hafnia", "design": {"dopant": "Na", "codopant": "Nb", "share": 50}, "added_cations_1e14_per_cm2": {"Na": 3.63, "Nb": 3.63}, "method": "Learned potentials made this structure. NEP89 quenched the two films, and PET-MAD relaxed them, and then, with every mass set to 25 u, melted the middle of the stack at 5000 K, held it at 3200 K for 4.5 ps, cooled it to 1400 K in 9 ps and then to 100 K, and relaxed it. r²SCAN at 500 eV (PAW, Γ point, dipole correction) then relaxed it for up to 12 steps, towards 0.12 eV/Å. Atoms tagged 0 stayed where the potentials put them, and those tagged 2 moved as one body. The undoped stacks' and crystalline oxides' values were calculated beforehand in the DFT code, with the same PAW files. A threshold shift is the vacuum step of a blank, which is the same stack with a layer of HfO₂, less this stack's.", "check_against_measurements": "This method missed its check: for six elements, differences between mean shifts were 0.32 V off, where 0.25 was allowed and predicting no change gives 0.44. That supports a large change's direction, and not its size. The other quantities are unchecked. No measured shift was compared for Na. No measured shift was compared for Nb.", "limits": "There is no silicon channel, gate metal or fixed charge, and the layer was put at the interface by hand. The potentials have no explicit long-range electrostatics. PET-MAD's energies favour large dipoles more than r²SCAN's do, so it probably exaggerates differences between layers. The slab's free faces can set its gap. The melt's height is fixed by an assumed volume for each oxide, which the added thickness mostly repeats.", "note": "This is one small glass. Its step scatters from glass to glass by 0.6 to 1.2 V, depending on the layer, so only the mean of many is a prediction. A state's shares are as the DFT code divides it among the atoms, and another division would give other shares.", "zero_of_the_shifts": "The blank only adds HfO₂ to HfO₂, which should shift nothing, yet its vacuum step lies 0.26 ± 0.05 V from that of the stack with no layer, for an unknown cause. So the zero of these shifts is unsure by about that much, and those from the blank were mostly more negative than the measured ones.", "threshold_shift_of_all_cells_V": {"mean": -1.181, "standard_error": 0.086, "cells": 126, "mean_from_the_stack_with_no_layer": -0.92}, "r2SCAN": {"vacuum_step_hafnia_less_silica_eV": 0.476, "slab_gap_eV": 3.29, "highest_filled_state_shares": {"O": 0.94, "Si": 0.0, "Hf": 0.06, "Nb": 0.0, "Na": 0.0}, "lowest_empty_state_shares": {"O": 0.32, "Si": 0.01, "Hf": 0.03, "Nb": 0.63, "Na": 0.0}, "threshold_shift_V": -2.382, "largest_force_left_eV_per_angstrom": 0.481, "dopants": {"Na": {"effective_coordination_number": 3.59, "oxygen_bond_angstrom": 2.264, "share_of_its_oxygens_on_Si": 0.77, "share_of_its_oxygens_on_Hf": 0.23}, "Nb": {"effective_coordination_number": 5.17, "oxygen_bond_angstrom": 1.957, "share_of_its_oxygens_on_Si": 0.36, "share_of_its_oxygens_on_Hf": 0.68}}, "Si_O_Si_bridges": 41, "oxygens_on_one_Si": 13, "O_O_bonds": 0}, "structure_from_the_learned_potentials": {"cell_angstrom": [10.5, 10.5, 29.0], "elements": "O O O O O Si O Si O O O O Si O Si O Si O Si O O O O Si O Si Si Si O Si O O O Si O Si Si O Si Si O O Si O O Si O Si O O O O O O O Si Si O O O O Si O O O O O O Si O O Si O Hf O O O O Hf Hf O O Hf O O Hf O O Hf O Hf O O O O O Hf O Hf O O O O O O O Hf O O O Hf Hf Hf O O Hf O Hf Hf O O O Hf Hf Hf O O O O O O Hf Hf Hf O O Hf O O O O O O Hf O O Nb O Nb Na O Na O Na O Nb O Nb O O O Na O O", "tags": "00010111010101100110000000010110111000000010110111001100010111111011110112222121121122112121222212112222122121122112121222111122211211121111121211111111111111111111", "positions_angstrom": [[1.98, 3.914, 8.022], [7.871, 2.614, 8.14], [5.545, 5.747, 6.644], [5.399, 8.429, 10.602], [4.013, 0.08, 6.064], [1.796, 1.872, 12.032], [4.873, 2.972, 10.721], [3.11, 5.84, 13.888], [9.98, 6.447, 5.262], [7.149, 4.601, 17.956], [4.756, 4.007, 8.411], [5.547, 0.544, 11.254], [0.583, 4.335, 8.751], [7.286, 9.826, 9.596], [4.454, 9.479, 11.445], [0.914, 9.46, 9.001], [7.845, 2.907, 6.525], [2.134, 5.911, 12.537], [2.075, 10.5, 9.633], [8.814, 4.104, 6.003], [8.344, 1.584, 5.689], [6.611, 7.559, 8.321], [1.002, 4.284, 5.608], [5.262, 9.753, 6.68], [1.362, 9.98, 6.487], [8.335, 0.04, 6.212], [10.143, 5.045, 6.102], [0.461, 1.936, 14.885], [5.351, 8.254, 6.056], [6.116, 2.484, 14.775], [1.784, 3.431, 11.639], [2.798, 0.661, 8.315], [10.042, 3.256, 15.042], [7.343, 0.277, 10.926], [0.818, 1.614, 13.288], [9.176, 7.733, 5.9], [5.084, 4.227, 6.842], [10.095, 8.07, 7.197], [2.203, 3.553, 6.434], [0.196, 9.522, 7.552], [6.27, 3.27, 6.274], [4.989, 9.603, 8.267], [4.838, 1.954, 11.94], [9.394, 0.018, 7.467], [8.222, 1.564, 10.475], [4.822, 4.396, 9.963], [2.123, 1.965, 6.129], [7.58, 5.361, 10.945], [7.768, 10.095, 12.256], [6.106, 5.299, 10.221], [6.756, 10.362, 6.551], [8.835, 9.25, 5.283], [8.327, 6.71, 10.673], [3.349, 1.477, 12.339], [10.26, 2.956, 8.924], [2.582, 0.539, 6.716], [6.294, 7.138, 6.773], [3.161, 9.689, 10.489], [7.734, 7.048, 6.092], [4.808, 2.816, 15.677], [8.438, 4.108, 10.337], [2.09, 4.954, 11.228], [7.233, 5.135, 12.531], [7.24, 7.261, 14.146], [1.373, 1.024, 10.682], [10.331, 5.324, 7.705], [3.478, 5.152, 10.433], [0.911, 5.247, 10.085], [8.706, 2.778, 9.504], [5.629, 2.545, 13.176], [3.7, 4.014, 6.025], [6.086, 8.814, 9.187], [3.115, 2.126, 17.853], [1.893, 7.149, 22.21], [5.39, 0.466, 23.738], [0.142, 0.78, 21.912], [5.389, 3.274, 23.676], [8.572, 4.86, 20.101], [8.894, 1.899, 22.205], [7.346, 7.707, 16.122], [1.943, 2.102, 20.159], [1.89, 0.467, 23.733], [3.698, 3.186, 19.576], [7.054, 3.88, 14.954], [5.394, 8.527, 23.684], [5.394, 7.15, 22.215], [8.617, 6.058, 16.389], [1.967, 9.887, 19.509], [3.644, 9.815, 23.31], [2.007, 7.361, 20.019], [0.144, 9.817, 23.308], [6.921, 1.182, 14.995], [3.642, 0.781, 21.918], [8.893, 5.714, 23.735], [5.388, 5.713, 23.738], [7.147, 8.558, 21.733], [1.95, 0.367, 17.605], [0.142, 6.033, 21.916], [8.724, 3.904, 16.38], [5.325, 7.288, 19.949], [1.891, 5.713, 23.731], [3.642, 6.034, 21.915], [1.889, 3.274, 23.671], [7.142, 6.034, 21.923], [4.68, 5.901, 13.356], [3.636, 3.303, 21.721], [0.14, 4.563, 23.3], [5.829, 6.074, 16.026], [0.142, 8.554, 21.73], [9.928, 4.276, 17.985], [0.182, 3.032, 19.535], [3.638, 4.563, 23.302], [5.391, 1.899, 22.209], [8.862, 2.21, 20.096], [1.833, 4.49, 19.577], [7.144, 9.816, 23.314], [5.433, 2.168, 20.033], [1.891, 1.898, 22.202], [7.0, 8.825, 19.693], [1.896, 8.525, 23.679], [8.891, 3.275, 23.674], [0.137, 3.304, 21.717], [1.971, 5.874, 18.245], [5.468, 5.857, 18.306], [0.37, 8.546, 19.532], [1.874, 2.021, 15.704], [7.14, 3.308, 21.723], [7.143, 0.784, 21.924], [8.894, 8.526, 23.687], [1.721, 4.742, 16.653], [3.61, 7.201, 17.836], [7.141, 4.564, 23.307], [7.179, 3.379, 19.667], [3.742, 8.764, 19.573], [8.246, 10.169, 18.862], [8.897, 0.468, 23.735], [8.86, 6.032, 18.579], [3.01, 4.351, 14.49], [5.39, 4.63, 19.834], [0.26, 1.546, 18.129], [8.288, 2.104, 17.273], [3.651, 8.557, 21.728], [8.942, 7.649, 20.016], [8.894, 7.153, 22.216], [5.427, 8.717, 15.844], [5.385, 9.852, 19.832], [6.334, 5.615, 14.183], [10.18, 0.705, 15.562], [3.629, 8.476, 16.169], [10.108, 7.197, 9.603], [7.098, 7.365, 18.158], [5.966, 9.98, 14.102], [2.352, 9.746, 15.806], [7.328, 7.975, 12.078], [3.728, 9.708, 17.765], [9.138, 0.372, 17.34], [3.903, 4.55, 17.84], [3.067, 3.465, 16.258], [4.334, 9.196, 12.945], [8.298, 9.437, 16.25], [2.941, 7.039, 14.973], [8.693, 0.125, 14.122], [0.228, 6.904, 18.267], [0.179, 9.603, 17.788]]}, "structure_after_r2SCAN": {"cell_angstrom": [10.5, 10.5, 29.0], "elements": "O O O O O Si O Si O O O O Si O Si O Si O Si O O O O Si O Si Si Si O Si O O O Si O Si Si O Si Si O O Si O O Si O Si O O O O O O O Si Si O O O O Si O O O O O O Si O O Si O Hf O O O O Hf Hf O O Hf O O Hf O O Hf O Hf O O O O O Hf O Hf O O O O O O O Hf O O O Hf Hf Hf O O Hf O Hf Hf O O O Hf Hf Hf O O O O O O Hf Hf Hf O O Hf O O O O O O Hf O O Nb O Nb Na O Na O Na O Nb O Nb O O O Na O O", "tags": "00010111010101100110000000010110111000000010110111001100010111111011110112222121121122112121222212112222122121122112121222111122211211121111121211111111111111111111", "positions_angstrom": [[1.98, 3.914, 8.022], [7.871, 2.614, 8.14], [5.545, 5.747, 6.644], [5.4, 8.427, 10.565], [4.013, 0.08, 6.064], [1.86, 1.811, 11.946], [5.079, 3.048, 10.762], [3.462, 5.883, 13.834], [9.98, 6.447, 5.262], [7.556, 4.287, 17.823], [4.756, 4.007, 8.411], [5.578, 0.52, 11.07], [0.583, 4.335, 8.751], [7.333, 9.818, 9.524], [4.508, 9.526, 11.402], [0.914, 9.46, 9.001], [7.845, 2.907, 6.525], [2.3, 5.763, 12.637], [2.098, 10.472, 9.612], [8.814, 4.104, 6.003], [8.344, 1.584, 5.689], [6.611, 7.559, 8.321], [1.002, 4.284, 5.608], [5.262, 9.753, 6.68], [1.362, 9.98, 6.487], [8.335, 0.04, 6.212], [10.143, 5.045, 6.102], [0.701, 1.733, 14.721], [5.351, 8.254, 6.056], [6.489, 2.28, 14.635], [1.746, 3.39, 11.695], [2.798, 0.661, 8.315], [10.263, 3.035, 14.826], [7.388, 0.245, 10.871], [0.894, 1.321, 13.119], [9.176, 7.733, 5.9], [5.084, 4.227, 6.842], [10.095, 8.07, 7.197], [2.203, 3.553, 6.434], [0.196, 9.522, 7.552], [6.27, 3.27, 6.274], [4.989, 9.603, 8.267], [4.961, 1.908, 11.856], [9.394, 0.018, 7.467], [8.246, 1.574, 10.471], [4.869, 4.418, 9.951], [2.123, 1.965, 6.129], [7.542, 5.353, 10.931], [7.762, 10.02, 12.187], [6.11, 5.397, 10.114], [6.756, 10.362, 6.551], [8.835, 9.25, 5.283], [8.255, 6.749, 10.848], [3.442, 1.502, 12.188], [10.26, 2.956, 8.924], [2.582, 0.539, 6.716], [6.294, 7.138, 6.773], [3.158, 9.66, 10.499], [7.734, 7.048, 6.092], [5.181, 2.4, 15.569], [8.451, 4.182, 10.211], [2.119, 4.891, 11.273], [7.118, 4.823, 12.421], [7.522, 6.912, 14.032], [1.405, 1.052, 10.577], [10.331, 5.324, 7.705], [3.484, 5.077, 10.439], [0.933, 5.219, 10.116], [8.71, 2.788, 9.495], [5.867, 2.201, 13.102], [3.7, 4.014, 6.025], [6.108, 8.825, 9.171], [3.457, 1.879, 17.574], [2.316, 6.619, 21.989], [5.813, -0.064, 23.517], [0.565, 0.25, 21.69], [5.812, 2.743, 23.455], [9.214, 4.268, 19.799], [9.316, 1.369, 21.984], [7.693, 7.446, 15.969], [2.372, 1.551, 19.816], [2.313, -0.063, 23.512], [4.13, 2.812, 19.347], [7.249, 3.738, 14.808], [5.817, 7.996, 23.463], [5.816, 6.62, 21.993], [8.932, 5.756, 16.215], [2.347, 9.378, 19.545], [4.066, 9.285, 23.088], [2.395, 6.842, 19.821], [0.567, 9.287, 23.086], [7.491, 1.118, 14.86], [4.065, 0.251, 21.697], [9.316, 5.184, 23.514], [5.811, 5.183, 23.516], [7.569, 8.028, 21.512], [2.305, 0.142, 17.922], [0.565, 5.503, 21.694], [8.954, 3.595, 16.182], [5.735, 6.818, 19.765], [2.314, 5.183, 23.51], [4.065, 5.504, 21.694], [2.312, 2.744, 23.449], [7.565, 5.504, 21.701], [4.913, 6.316, 13.15], [4.059, 2.773, 21.499], [0.563, 4.032, 23.079], [6.104, 5.862, 15.972], [0.565, 8.024, 21.508], [10.35, 3.977, 17.621], [0.443, 2.8, 19.307], [4.061, 4.033, 23.08], [5.814, 1.369, 21.988], [9.277, 1.681, 19.907], [2.195, 4.05, 19.308], [7.566, 9.286, 23.092], [5.833, 1.697, 19.75], [2.314, 1.368, 21.981], [7.395, 8.428, 19.524], [2.318, 7.994, 23.458], [9.314, 2.745, 23.453], [0.56, 2.774, 21.496], [2.372, 5.501, 18.006], [5.873, 5.489, 18.142], [0.754, 8.074, 19.387], [2.227, 2.012, 15.194], [7.563, 2.778, 21.502], [7.565, 0.254, 21.703], [9.317, 7.996, 23.466], [2.178, 4.524, 16.295], [3.95, 6.95, 17.689], [7.563, 4.034, 23.085], [7.592, 2.828, 19.389], [4.139, 8.299, 19.44], [8.489, 9.828, 18.632], [9.32, -0.063, 23.514], [9.268, 5.648, 18.348], [3.969, 4.421, 14.416], [5.81, 4.15, 19.612], [0.603, 1.338, 17.882], [8.547, 1.87, 17.34], [4.074, 8.027, 21.507], [9.345, 7.179, 19.822], [9.316, 6.623, 21.994], [5.75, 8.518, 15.736], [5.778, 9.376, 19.777], [6.359, 5.447, 14.087], [10.467, 0.521, 15.466], [3.93, 8.376, 16.154], [10.057, 7.19, 9.777], [7.496, 7.03, 17.983], [6.098, 10.046, 14.189], [2.691, 9.689, 15.918], [6.948, 7.937, 12.176], [4.13, 9.474, 17.802], [9.494, 0.099, 17.232], [4.255, 4.273, 17.673], [3.459, 3.17, 16.028], [4.496, 9.306, 12.917], [8.703, 9.153, 16.081], [3.125, 6.988, 14.965], [9.052, -0.208, 13.947], [0.624, 6.56, 18.01], [0.493, 9.392, 17.851]]}, "run_times": ["melt and quench of 2 cells with the learned potential PET-MAD, 64 runs (164 atoms): 2,143 to 8,063 s each on 4 vCPUs (AMD EPYC, Intel Xeon).", "r²SCAN relaxation, 127 runs (164 atoms): 98 to 1,112 s each on 16 vCPUs (AMD EPYC, Intel Xeon).", "HSE06 single point, 3 runs (164 atoms): 463 to 929 s each on 16 vCPUs (AMD EPYC, Intel Xeon)."]}